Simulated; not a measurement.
{"formula": "Sr2YAlS5", "space_group": "Cmc2_1", "property": "second-order optical susceptibility", "method": {"name": "r²SCAN perturbation theory to third order, for the electrons at low frequency with the ions held", "program": "The DFT code, with our own scripts for the figures over directions", "known_error": "In our tests on 17 crystals with gaps over 1.5 eV in r²SCAN, a main entry was typically 15% from the one measured with infrared light and at worst 3 times it, in NaNO₂, and small entries were far rougher."}, "notes": ["The response has local fields but no excitons, and keeps r²SCAN's own gap, which is about 2.6 eV on its k-mesh, though a mesh can miss the band edges.", "d is half of χ⁽²⁾, in Voigt's notation with x, y and z along a, b and c. Symmetry, and Kleinman's at low frequency, gives the entries that aren't listed, and all change sign in the inverted crystal.", "A powder's d is Kurtz and Perry's root mean square over orientations, which ignores phase matching. The largest d is a size, without its sign.", "Miller's ratio is the powder's d over the cube of the mean linear susceptibility.", "The remaining notes are on the crystal's structure and ground state.", "The gap in r²SCAN is typically 20 to 30% too narrow, by our tests."], "structure": {"cell": {"a": 3.943, "b": 17.657, "c": 12.423}, "sites": [["Sr", "4a", 0, 0.1146, 0], ["Sr", "4a", 0, 0.1262, 0.3548], ["Y", "4a", 0, 0.2066, 0.6523], ["Al", "4a", 0, 0.4437, 0.253], ["S", "4a", 0, 0.0427, 0.6549], ["S", "4a", 0, 0.2935, 0.0056], ["S", "4a", 0, 0.3196, 0.3066], ["S", "4a", 0, 0.3547, 0.6745], ["S", "4a", 0, 0.4975, 0.9086]], "relaxed_in": "r²SCAN", "starting_structure": "a calculated one from the Alexandria database"}, "values": {"powder_d_pm_per_V": 2.69, "largest_d_with_pump_and_harmonic_polarised_alike_pm_per_V": 4.18, "light_polarised_for_that_d": "at θ = 51° from z and φ = 90° from x", "d_pm_per_V": {"d32": 3.3, "d31": -2.76, "d33": 1.67}, "refractive_indices_for_light_polarised": {"along a": 2.237, "along b": 2.192, "along c": 2.172}, "miller_ratio_pm_per_V": 0.047}, "ground_state": {"method": "r²SCAN", "program": "dft", "energy_above_hull_meV_per_atom": 20, "magnetic_order": "none"}, "run_times": {"this_property": ["r²SCAN DFPT Raman tensors and χ⁽²⁾ with their ground state (18 atoms, 24 k-points, further k-points of its own for the field's response): 3.6 min on 16 vCPUs (AMD EPYC)."]}}